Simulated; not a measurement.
{"step": "Mo(N(CH3)2)2* → Mo(N(CH3)2)* + N(CH3)2*", "face": "Mo₅Si₃(110)", "about": "Part of a network of reactions for the thermal atomic layer deposition of Mo5Si3 on itself. The slab was cut from the crystal at rev-vdW-DF2's lattice (a = 9.661, c = 4.905 Å), and is 6.8 Å thick, with its lowest 39% of atoms held and Si outermost. In rev-vdW-DF2 it had the lowest surface energy of 18 endings of 3 low-index faces that aren't polar, each in its smallest cell, at chemical potentials midway between those of the film's equilibria with its two neighbouring solids. In rev-vdW-DF2's tests of this slab with Cl, CO and an adatom, a finer k-mesh than the energies' moved an energy of adsorption by up to 0.01 eV (0.7%), a wider cell (where the site was the same) by 0.010 eV (0.5%), and more held layers by 0.11 eV (5.8%), where the percentages are of those energies' mean size.", "method": "Plane-wave PAW DFT in our DFT code. rev-vdW-DF2 made the structures and vibrations, from starts that learned potentials proposed, and r²SCAN+rVV10, optB88-vdW and RPBE are single points on those structures. optB88-vdW is close kin to rev-vdW-DF2, so their agreement shows little, and RPBE has no dispersion, so it binds large fragments too weakly. A star marks what is adsorbed. Each fragment is alone in its cell on a clean face, where a film that grows is crowded and rough. Energies are electronic, with no zero-point energy unless they say so. The slab is Mo30Si24, with its lowest 21 atoms held, in a cell of 1.01 nm² by 25 Å, with a dipole correction. Its k-mesh is 2×2 shifted for structures and 3×3 for energies, which are extrapolated from a Gaussian smearing of 0.2 eV. Each energy had a search for lower electronic states. rev-vdW-DF2's also tested for a magnet, and the other methods have spin only where it found one. Wavenumbers are with the slab held still, so by the reduced mass the stretch of a bond to one of its atoms is too low, by up to about half where that atom is much the lighter. Reactants and products are each at their lowest found, and apart, from runs that aren't among those timed here. Atoms count as bonded within 1.22 times the sum of their covalent radii plus 0.1 Å, and hollows of different stacking aren't told apart.", "search": "The learned potential PET-MAD began 18 scans and 40 guesses with the bonds half made, and refined the lowest, which it also tried at 24 other places. Another learned potential climbed from 32 copies of the lowest tops. DFT tried 2 of the lowest paths, and a lower one may exist. Moves between sites and conformers are taken to be faster than the step. One calculator jumped between all these structures, which is the likely cause of any warning on its trajectory's energy.", "known_errors": ["Against 15 barriers of small molecules on Ru, Rh, Ir and NiAl, derived from measurements (three are those of functionals that match molecular beams, one of them RPBE), the mean absolute error was 0.41 eV (46% of the mean size) in rev-vdW-DF2, 0.50 (55%) in r²SCAN+rVV10, 0.35 (39%) in optB88-vdW and 0.16 (18%) in RPBE. On average rev-vdW-DF2 put the 7 from the gas 0.56 eV (77%) too low, the 5 splittings on the surface 0.29 eV (31%) too low and the 3 recombinations 0.28 eV (22%) too high. In rev-vdW-DF2, 29 differences between them of over 0.2 eV (0.87 on average) were 58% off, and 86% had the right sign. So rev-vdW-DF2 missed our pass mark (0.2 eV and 25%, with differences under 50% off and 85% right in sign). RPBE met it. Trends between faces are barely tested. No measured case had a halogen, a precursor or a large ligand, or was on Mo or a silicide.", "In all 26 whole reactions that were checked against tabulated enthalpies (of metal halides, carbonyls and RuO₄), all four methods put the way from the gaseous precursor to the film too far uphill, by a mean 1.6 to 1.9 eV a molecule (47% to 57% of the mean size). Their spread doesn't show this error, and how it's shared among the steps is unknown.", "A random 162 steps were searched again on PET-MAD alone, about three times as hard and from another seed. In rev-vdW-DF2 its top was over 0.1 eV lower (about 14% of a typical barrier) in 24, and that much higher in 11. Only 10 of the lower ones were converged saddles that lead to the products, and those were at most 0.5 eV lower.", "As a test of the program alone, VASP made r²SCAN+rVV10 single points on the same structures for 1099 steps of smaller fragments without spin. Its barriers differed from our DFT code's by a mean 0.004 eV (0.6% of their mean size), and by at most 0.03."], "outcome": "The top is a saddle that was converged on DFT's forces, with a negative curvature along its mode. DFT relaxations from its two sides gave the structures before and after it. Those could stop at 0.05 eV/Å, so either may be a shelf and no true minimum.", "top_above_the_reactants_eV": {"rev-vdW-DF2": 0.54, "r²SCAN+rVV10": 0.55, "optB88-vdW": 0.47, "RPBE": 0.12, "range": "0.43 eV, 102% of their mean size (0.08 eV without RPBE)"}, "reaction_energy_eV": {"rev-vdW-DF2": -0.45, "r²SCAN+rVV10": -0.46, "optB88-vdW": -0.49, "RPBE": -0.73, "range": "0.28 eV, 53% of their mean size (0.04 eV without RPBE)", "signs": "agree"}, "rates": {"about": "By transition-state theory, at kT/h over the highest in free energy of the top and the two sides, with no tunnelling, diffusion or count of equivalent paths. Where two fragments meet, a constant is per site, and is to be multiplied by both coverages. The adsorbate's atoms vibrate harmonically on a rigid slab, with imaginary modes and those under 50 cm⁻¹ raised to that, which understates the entropy of what is loosely bound.", "°C": [200, 300, 400], "forward": {"rev-vdW-DF2_zero_point_change_to_the_top_eV": -0.02, "rev-vdW-DF2_prefactor_over_the_top_at_300_°C_per_s": "4.0e+13", "log10_rate_constant_per_s": {"rev-vdW-DF2": [8.0, 9.0, 9.8], "r²SCAN+rVV10": [7.8, 8.9, 9.6], "optB88-vdW": [8.7, 9.6, 10.2], "RPBE": [12.4, 12.7, 12.9], "range": [4.6, 3.8, 3.3], "range_without_RPBE": [0.9, 0.7, 0.6]}}, "backward": {"rev-vdW-DF2_zero_point_change_to_the_top_eV": -0.03, "rev-vdW-DF2_prefactor_over_the_top_at_300_°C_per_s": "1.4e+13", "log10_rate_constant_per_s": {"rev-vdW-DF2": [2.9, 4.7, 6.0], "r²SCAN+rVV10": [2.6, 4.5, 5.8], "optB88-vdW": [3.2, 5.0, 6.2], "RPBE": [4.4, 5.9, 7.0], "range": [1.8, 1.4, 1.2], "range_without_RPBE": [0.6, 0.5, 0.4]}}}, "in_rev-vdW-DF2": {"apart": {"Mo(N(CH3)2)2*": "Mo to 3 Mo and 3 Si; H to 1 Mo; N to 1 Mo", "Mo(N(CH3)2)*": "Mo to 3 Mo and 3 Si", "N(CH3)2*": "N to 2 Mo"}, "along_the_path": {"before": {"eV_against_the_top_on_the_structures_mesh": -0.3, "parting_Mo1–N15_Å": 2.27, "bonded": "Mo to 3 Mo and 3 Si; N to 1 Si"}, "top": {"eV_against_the_top_on_the_structures_mesh": 0.0, "parting_Mo1–N15_Å": 3.44, "bonded": "Mo to 3 Mo and 3 Si; N to 1 Si"}, "after": {"eV_against_the_top_on_the_structures_mesh": -0.43, "parting_Mo1–N15_Å": 3.79, "bonded": "Mo to 3 Mo and 3 Si; N to 2 Si"}}, "at_the_top": {"bonds_to_the_slab_Å": {"Mo1–Si(s)": [2.39, 2.45, 2.6], "Mo1–Mo(s)": [2.73, 3.11, 3.26], "N15–Si(s)": [1.79]}, "own_bonds_Å": {"Mo1–N6": 1.94, "C2–N6": 1.46, "N6–C7": 1.45, "C11–N15": 1.45, "N15–C16": 1.46}, "bader_charge_e": -0.5, "bader_charges_e": {"Mo1": 0.56, "C2": 0.34, "N6": -1.08, "C7": 0.33, "C11": 0.33, "N15": -1.37, "C16": 0.33}, "work_function_eV": {"clean": 4.92, "with_it": 3.88}, "d_band_centre_of_the_bonded_atoms_when_clean_eV": -0.35, "largest_move_of_a_slab_atom_Å": 0.24, "wavenumbers_cm-1": "62i 41 58 66 83 101 114 131 136 164 203 209 230 232 271 284 288 300 301 503 549 926 933 1030 1038 1048 1067 1094 1109 1138 1149 1228 1230 1380 1384 1402 1404 1409 1410 1421 1425 1426 1430 1446 1456 2863 2867 2876 2881 2908 2913 2919 2923 2971 2992 2994 3000", "structure_Å": "Mo1 0.00 0.00 0.83; C2 -0.35 0.73 3.70; H3 0.00 0.18 4.59; H4 -1.22 1.34 3.99; H5 0.45 1.42 3.37; N6 -0.70 -0.19 2.63; C7 -1.73 -1.14 3.01; H8 -1.96 -1.82 2.17; H9 -1.41 -1.75 3.87; H10 -2.67 -0.61 3.29; C11 4.07 1.48 2.39; H12 3.66 1.85 3.34; H13 5.11 1.14 2.57; H14 4.11 2.32 1.67; N15 3.26 0.40 1.86; C16 3.00 -0.64 2.86; H17 2.39 -1.44 2.42; H18 2.46 -0.22 3.73; H19 3.95 -1.07 3.22; Mo(s) 0.91 0.56 -2.10; Si(s) -0.75 -1.33 -1.01; Mo(s) 1.94 -1.89 -0.98; Mo(s) -1.57 1.38 -0.92; Si(s) 2.49 0.45 0.24; Si(s) 0.79 2.18 0.05"}}, "run_times": ["a search for a fragment's poses with the learned potential PET-MAD (73 atoms): 565 s on 16 vCPUs (Intel Xeon).", "a search for a step's saddles with the learned potential PET-MAD (73 atoms): 2,636 s on 16 vCPUs (Intel Xeon).", "rev-vdW-DF2 search for a saddle and its ends in our DFT code, with the learned potential PET-MAD choosing the steps, 2 runs (73 atoms): 233 to 1,843 s each on 16 vCPUs (Intel Xeon).", "rev-vdW-DF2 relaxation of a slab in our DFT code (54 atoms): 20 s on 16 vCPUs (AMD EPYC).", "rev-vdW-DF2 single point on a slab in our DFT code, with a search for lower electronic states, 3 runs (54 to 73 atoms): 17 to 203 s each on 16 vCPUs (AMD EPYC, Intel Xeon).", "r²SCAN+rVV10 single point on a slab in our DFT code, with a search for lower electronic states, 2 runs (54 to 73 atoms): 51 to 100 s each on 16 vCPUs (AMD EPYC).", "optB88-vdW single point on a slab in our DFT code, with a search for lower electronic states, 2 runs (54 to 73 atoms): 41 to 58 s each on 16 vCPUs (Intel Xeon).", "RPBE single point on a slab in our DFT code, with a search for lower electronic states, 2 runs (54 to 73 atoms): 41 to 60 s each on 16 vCPUs (Intel Xeon).", "searches for saddles and their ends with a learned potential, and not DFT (73 atoms): 41 s on one shared H100.", "rev-vdW-DF2 force constants of an adsorbate by finite differences in our DFT code, 4 runs (73 atoms): 364 to 957 s each on 16 vCPUs (AMD EPYC, Intel Xeon)."]}